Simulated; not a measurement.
{"formula": "La11Pd4Ag9", "space_group": "Cmmm", "property": "Bader charges", "method": {"name": "r²SCAN, with Bader's analysis of the density", "program": "our DFT code", "known_error": "In our tests on over 100 crystals, our DFT code's and VASP's mean charges of an element differed by 0.01 e in the median, and by about 0.3 e at most, in perchlorates, where our DFT code's match a calculation with all the electrons."}, "notes": ["Sites are numbered by element in the order of the structure's list, and are given only where an element's atoms differ by 0.05 e or more.", "A Bader charge is not an oxidation state: in a salt it's usually smaller, and in an alloy it also counts how the atoms share the space.", "Our own script averages the atoms' charges, and gives any maximum of the density on a bond between two like atoms of a non-metal or metalloid to those atoms.", "Electrons between the atoms, as in an electride, count as an atom's unless the density has a maximum there."], "structure": {"cell": {"a": 14.649, "b": 22.02, "c": 3.87}, "sites": [["La", "2a", 0, 0, 0], ["La", "4g", 0.2946, 0, 0], ["La", "4i", 0, 0.1691, 0], ["La", "4i", 0, 0.3686, 0], ["La", "8p", 0.2382, 0.172, 0], ["Pd", "8q", 0.1508, 0.4014, 0.5], ["Ag", "2c", 0.5, 0, 0.5], ["Ag", "8q", 0.1046, 0.2662, 0.5], ["Ag", "8q", 0.1393, 0.0724, 0.5]], "relaxed_in": "r²SCAN", "starting_structure": "a calculated one from the Alexandria database"}, "values": {"mean_charges_e": {"La": 1.33, "Pd": -1.25, "Ag": -1.08}, "charges_of_unlike_sites_e": {"La1": 1.36, "La2": 1.44, "La3": 1.24, "La4": 1.45, "La5": 1.26, "Ag1": -0.65, "Ag2": -1.11, "Ag3": -1.15}, "mean_basin_volumes_Å3": {"La": 24.0, "Pd": 24.8, "Ag": 29.0}}, "ground_state": {"method": "r²SCAN", "program": "our DFT code", "energy_above_hull_meV_per_atom": 16, "magnetic_order": "none"}, "run_times": {"this_property": ["Our DFT code, r²SCAN single point with Bader charges (24 atoms, 168 k-points): 64 s on 16 vCPUs (Intel Xeon)."]}}